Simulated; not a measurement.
{"formula": "Mg6Pd2Bi", "space_group": "Immm", "property": "Bader charges", "method": {"name": "r²SCAN, with Bader's analysis of the density", "program": "our DFT code", "known_error": "In our tests on over 100 crystals, our DFT code's and VASP's mean charges of an element differed by 0.01 e in the median, and by about 0.3 e at most, in perchlorates, where our DFT code's match a calculation with all the electrons."}, "notes": ["Sites are numbered by element in the order of the structure's list, and are given only where an element's atoms differ by 0.05 e or more.", "A Bader charge is not an oxidation state: in a salt it's usually smaller, and in an alloy it also counts how the atoms share the space.", "Our own script averages the atoms' charges, and gives any maximum of the density on a bond between two like atoms of a non-metal or metalloid to those atoms.", "Electrons between the atoms, as in an electride, count as an atom's unless the density has a maximum there.", "The values leave out spin–orbit coupling."], "values": {"mean_charges_e": {"Mg": 1.4, "Pd": -3.07, "Bi": -2.24}, "charges_of_unlike_sites_e": {"Mg1": 1.39, "Mg2": 1.36, "Mg3": 1.44, "Pd1": -2.82, "Pd2": -3.32, "Bi1": -1.65, "Bi2": -2.83}, "mean_basin_volumes_Å3": {"Mg": 9.0, "Pd": 42.7, "Bi": 51.9}}, "structure": {"cell": {"a": 8.879, "b": 8.898, "c": 9.694}, "sites": [["Mg", "8l", 0, 0.1926, 0.1611], ["Mg", "8m", 0.2768, 0, 0.2491], ["Mg", "8n", 0.3196, 0.2926, 0], ["Pd", "4e", 0.1648, 0, 0], ["Pd", "4i", 0, 0, 0.3614], ["Bi", "2b", 0, 0.5, 0.5], ["Bi", "2d", 0.5, 0, 0.5]], "relaxed_in": "r²SCAN", "starting_structure": "a calculated one from the Alexandria database"}, "ground_state": {"method": "r²SCAN", "program": "our DFT code", "energy_above_hull_meV_per_atom": 90, "magnetic_order": "none"}, "run_times": {"this_property": ["Our DFT code, r²SCAN single point with Bader charges (18 atoms, 256 k-points): 28 s on 16 vCPUs (Intel Xeon)."]}}